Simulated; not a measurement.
{"formula": "Cs3NaMo2O8", "space_group": "P-3m1", "property": "refractive index and optical absorption", "method": {"name": "r²SCAN by independent particles, moved to HSE06's gap, without excitons, local fields, phonons or spin–orbit coupling", "program": "dft", "known_error": "In our tests on 54 crystals with direct gaps over 1.2 eV, it missed the refractive index measured below the gap by 3% on average, while Abbe numbers were about a quarter too high, and absorption near the edge was often only half the measured."}, "notes": ["The onsets share the error of HSE06's gap. In our tests on 35 oxides of early transition metals to which it gave over 4 eV, HSE06's gap was always wider than the measured one, mostly an edge of absorption, by 1.0 eV on average.", "The remaining notes are on the crystal's structure and ground state.", "In a wide-gap oxide of Ti, V, Nb, Ta, Mo or W, the gap in r²SCAN is typically 0 to 15% below the measured edge of absorption, by our tests."], "structure": {"cell": {"a": 6.336, "c": 8.24}, "sites": [["Cs", "1a", 0, 0, 0], ["Cs", "2d", "1/3", "2/3", 0.3304], ["Na", "1b", 0, 0, 0.5], ["Mo", "2d", "1/3", "2/3", 0.7642], ["O", "2d", "1/3", "2/3", 0.977], ["O", "6i", 0.1815, 0.8185, 0.6889]], "relaxed_in": "r²SCAN", "starting_structure": "a calculated one from the Open Quantum Materials Database"}, "values": {"refractive_index_at_long_wavelengths": 1.78, "electronic_permittivity": 3.17, "refractive_index_at_589_nm": 1.81, "refractive_index_at_589_nm_by_polarisation": {"across c": 1.8, "along c": 1.83}, "birefringence_at_long_wavelengths": 0.027, "birefringence_at_589_nm": 0.028, "abbe_number": 37, "onset_of_direct_absorption_at_1_per_μm_eV": 6.12, "onset_above_band_gap_eV": 0.03, "onset_of_direct_absorption_at_10_per_μm_eV": 6.18, "direct_absorption_at_589_nm_per_μm": 0, "efficiency_of_an_ideal_solar_cell_0.5_μm_thick_by_direct_absorption_percent": 0.0}, "ground_state": {"method": "r²SCAN", "program": "dft", "energy_above_hull_meV_per_atom": 4, "magnetic_order": "none"}, "notes_on_the_results": {"notes": ["Every transition is moved up by 1.10 eV, which makes the least direct gap 6.12 eV, as in HSE06. The band gap in HSE06 is 6.08 eV, and without phonons nothing is absorbed between the two.", "The transition across r²SCAN's least direct gap, at K, is weak: its Kane energy 2|p|²/m is 0.50 eV, as a mean over polarisations (0.00 across c and 1.5 along c). The first transition at that point whose mean Kane energy is 1 eV or more lies 0.31 eV higher. But absorption is strong just above that gap, so the transition across the least direct gap doesn't describe the edge.", "The polarisations' onsets lie close together: their spread, from where one reaches 1 per μm to where all do, is 0.03 eV.", "Up to 13 eV, the mean ε₂, smoothed, has 5 peaks, of which the lowest in energy and the most prominent are 7.1 at 6.5 eV, 4.4 at 8.3 eV, 5.4 at 9.3 eV and 3.9 at 10.8 eV."]}, "run_times": {"this_property": ["HSE06 single point with band energies (14 atoms, 18 k-points, bands at 2 k-points): 9 s on 16 vCPUs (AMD EPYC).", "r²SCAN single point with independent-particle optics, 2 runs (14 atoms, 72 k-points): 13 s (1 k-point for the optics, 43 empty bands) and 6.1 min (66 empty bands) on 4 vCPUs (AMD EPYC).", "Together these used 28 vCPU-minutes."]}}